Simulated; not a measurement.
{"formula": "CaB6O10", "space_group": "P2_1/c", "property": "vacancy", "of": {"defect": "B vacancy", "site": ["B", "4e", 0.3251, 0.5542, 0.2532], "charge": 0}, "method": {"name": "r²SCAN supercell, relaxed in a fixed cell", "program": "dft", "known_error": "In 25 pure metals the vacancy's energy was 0.3 eV from the measured one on average and up to 1.1 eV off, and five vacancies other than O's in compounds with a gap were 0.2 to 1.1 eV too low; no alloy or metallic compound was checked, and of magnetic compounds only two oxides, whose O vacancies were 0.3 and 0.9 eV too high."}, "notes": ["It is in a supercell of 136 atoms that repeats every 9.9 Å.", "In the compound the chemical potential of B is at most its element's, and wherever it is lower, the vacancy costs less by as much.", "Only the neutral defect was calculated, though in a crystal with a gap a charged one may cost less.", "An element's sites are numbered in the order in which the structure lists them.", "The remaining notes are on the crystal's structure and ground state.", "The gap in r²SCAN is typically 20 to 30% too narrow, by our tests."], "caution": "Some of these results are doubtful; see the notes after them.", "structure": {"cell": {"a": 9.81, "b": 8.715, "c": 9.094, "beta": 116.8}, "sites": [["Ca", "4e", 0.2208, 0.1155, 0.4611], ["B", "4e", 0.0824, 0.0254, 0.7641], ["B", "4e", 0.0815, 0.735, 0.3776], ["B", "4e", 0.2167, 0.53, 0.5624], ["B", "4e", 0.3251, 0.5542, 0.2532], ["B", "4e", 0.4433, 0.1199, 0.2808], ["B", "4e", 0.4981, 0.2277, 0.0596], ["O", "4e", 0.0237, 0.6331, 0.2495], ["O", "4e", 0.0509, 0.6124, 0.8504], ["O", "4e", 0.1547, 0.0768, 0.9362], ["O", "4e", 0.169, 0.6822, 0.5344], ["O", "4e", 0.1961, 0.033, 0.6982], ["O", "4e", 0.3189, 0.0064, 0.219], ["O", "4e", 0.3741, 0.6382, 0.3966], ["O", "4e", 0.4048, 0.549, 0.1632], ["O", "4e", 0.4216, 0.2308, 0.1531], ["O", "4e", 0.4302, 0.1902, 0.4192]], "relaxed_in": "r²SCAN", "starting_structure": "a calculated one from the Materials Project"}, "values": {"formation_energy_with_its_atom_put_in_its_element_eV": 8.89, "the_same_with_no_atom_moved_eV": 11.06, "element_as": "α-rhombohedral B (space group R-3m)", "change_of_net_moment_muB": 1.0}, "ground_state": {"method": "r²SCAN", "program": "dft", "energy_above_hull_meV_per_atom": 0, "magnetic_order": "none"}, "notes_on_the_results": {"notes": ["Of the sites that DFT relaxed, the cheapest is B4.", "Relaxing moves the nearest atoms: 3 O by between 0.67 Å inwards and 0.62 Å outwards. That counts only the distance from the site, and the whole move is up to 1.33 Å. The distances that shorten by 0.4 Å or more, to under 3.6 Å, are 1 B–O from 2.77 to 1.47 Å, 1 O–O from 2.32 to 1.32 Å, 1 B–B from 3.85 to 2.61 Å, 1 B–O from 3.70 to 2.46 Å, 1 O–O from 2.84 to 2.38 Å, 1 O–O from 3.00 to 2.44 Å and 23 more, which may include new bonds. One further B atom moves by 0.9 Å.", "The crystal's gap in r²SCAN is 6.48 eV, and the vacancy leaves 4.0 electrons in it, about 0.7 eV above the valence band (from 0.5 to 0.9 eV in this cell), and 1.0 empty states in it, about 2.9 eV above the valence band. Further filled levels lie up to about 0.3 eV above the valence band.", "Many real oxides, nitrides and halides trap a hole on one or two anions beside a cation's vacancy, and a functional without exact exchange tends to spread it. So such a vacancy's empty levels may lie much deeper in the gap, and nothing here shows that it is a shallow acceptor.", "A learned potential (PET-OMat) gave DFT its first guesses, and found no other low minimum by pushing the atoms around this vacancy. 18 further starting structures for DFT, on three of the sites, had a new bond between two of the vacancy's anions, or one anion moved into the empty site. One of the first kind gave the lowest form. Such a starting structure might lower another site too. Also relaxed: B4 from its first guess, 0.29 eV higher (its largest move is O's 0.75 Å, its shortest new contact is O–O at 1.47 Å and its highest filled level lies about 0.7 eV above the valence band); B6 from its first guess, 0.58 eV higher (its largest move is O's 0.63 Å, its shortest new contact is O–O at 1.46 Å and its highest filled level lies about 0.9 eV above the valence band); B6 from a starting structure with bonded anions, 0.60 eV higher (its largest move is O's 2.10 Å, its shortest new contact is O–O at 1.33 Å and its highest filled level lies about 1.3 eV above the valence band); B2 from its first guess, 0.61 eV higher; B2 from a starting structure with an anion in the empty site, 0.68 eV higher; B4 from a starting structure with bonded anions, 0.81 eV higher; B6 from a starting structure with bonded anions, 0.99 eV higher; B2 from a starting structure with bonded anions, 1.32 eV higher; B2 from a starting structure with bonded anions, 1.95 eV higher. Further sites were relaxed only with that potential, which puts B5, B1 and B3 higher, though it can misrank them."]}, "run_times": {"this_property": ["The learned potential PET-OMat, relaxations of a supercell with a vacancy (135 atoms, 6 defect positions): 4.3 min on 16 vCPUs (Intel Xeon).", "r²SCAN relaxation in a fixed cell, 49 runs (4 k-points): from 37 s (136 atoms, 8 steps) to 2.0 min (135 atoms, spin-polarised, 9 steps) on 16 vCPUs (AMD EPYC), summing to 60 min.", "r²SCAN single point, 54 runs: from 13 s (68 atoms, 24 k-points) to 82 s (135 atoms, 4 k-points, spin-polarised) on 16 vCPUs (AMD EPYC), summing to 41 min.", "r²SCAN single point (68 atoms, 8 k-points): 18 s on 4 vCPUs (AMD EPYC).", "Together these used 28 vCPU-hours.", "Its runs, timed or not, include those on the perfect crystal, but not any shared ones behind its element's energy."]}}